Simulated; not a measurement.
{"series": "recombinative desorption, as the reaction changes (crystal: Si; face: (001)-2×1; cover of the other sites: H; site: facing atoms of two dimer rows; site's atoms: Ge and Ge)", "what_changes": "the reaction", "about": "These values are gathered from the members' own records, and the series may have further members that aren't given here. A pair of members is compared in the methods that have both. The methods disagree on it if two put it in opposite orders, each by more than any stated margin, and it's otherwise too close to tell if one is within that margin. Signs are counted likewise. A percentage is null where the mean size is within the margin. Agreement between methods doesn't show that they're right.", "quantities": [{"quantity": "the reaction energy, in eV", "methods_and_checks": [{"for": ["F* + H* → HF(g), at facing atoms of two dimer rows (Ge–F and Ge–H)"], "about": "Plane-wave PAW DFT on slabs in VASP 6.6.1, with no zero-point terms. A learned potential proposed the structures, r²SCAN+rVV10 converged them, and any other method is a single point on those. This sort of step missed our check against measurements. Against 6 measured barriers to the desorption of H₂ from Si, Ge and diamond, and of HCl and HBr from Ge, with zero-point terms added and the lowest of our mechanisms for each, r²SCAN+rVV10 was off by 0.33 eV on average (15% of their mean size), and too high in 4. On the same structures the error was 0.34 eV (15%) in HSE06-D3(BJ), 0.43 eV (19%) in rev-vdW-DF2, 0.49 eV (21%) in RPBE. Of 8 differences over 0.3 eV between those cases, r²SCAN+rVV10 had the right sign in 8, and was off by 0.63 eV (39%) on average. Most of the references rest on desorption peaks with an assumed prefactor, and are uncertain by about 15%. The largest misses, on diamond, are each for one mechanism. These checks, and any counts of repeated searches, are from calculations in our DFT code, another code. On our DFT code's structures for 81 cases, VASP's barriers and energies differed from that code's by a mean 0.016 eV in r²SCAN+rVV10 (1.4% of their mean size), by 0.009 eV or less in HSE06-D3(BJ) and RPBE (under 1%), and by 0.031 eV in rev-vdW-DF2 (3%). In the 38 quickest of 64 cases that were repeated whole, r²SCAN+rVV10's values differed by a median 0.013 eV (1%). But three of those searches ended with another path or site, and had values up to fourfold, or 1.5 eV, apart. RPBE has no dispersion term, so can put a state that dispersion binds, as it does a large adsorbed molecule, far too high. The methods' agreement is therefore also counted without it. A value “on a cluster” is a hybrid's on the slab, corrected to the named method on a cluster that is cut from it, and so isn't independent of that hybrid's."}, {"for": ["I* + H* → HI(g), at facing atoms of two dimer rows (Ge–I and Ge–H)"], "about": "Plane-wave PAW DFT on slabs in VASP 6.6.1, with no zero-point terms. A learned potential proposed the structures, r²SCAN+rVV10 converged them, and any other method is a single point on those. This sort of step missed our check against measurements. Against 6 measured barriers to the desorption of H₂ from Si, Ge and diamond, and of HCl and HBr from Ge, with zero-point terms added and the lowest of our mechanisms for each, r²SCAN+rVV10 was off by 0.33 eV on average (15% of their mean size), and too high in 4. On the same structures the error was 0.34 eV (15%) in HSE06-D3(BJ), 0.43 eV (19%) in rev-vdW-DF2, 0.49 eV (21%) in RPBE. Of 8 differences over 0.3 eV between those cases, r²SCAN+rVV10 had the right sign in 8, and was off by 0.63 eV (39%) on average. Most of the references rest on desorption peaks with an assumed prefactor, and are uncertain by about 15%. The largest misses, on diamond, are each for one mechanism. These checks, and any counts of repeated searches, are from calculations in our DFT code, another code. On our DFT code's structures for 81 cases, VASP's barriers and energies differed from that code's by a mean 0.016 eV in r²SCAN+rVV10 (1.4% of their mean size), by 0.009 eV or less in HSE06-D3(BJ) and RPBE (under 1%), and by 0.031 eV in rev-vdW-DF2 (3%). In the 38 quickest of 64 cases that were repeated whole, r²SCAN+rVV10's values differed by a median 0.013 eV (1%). But three of those searches ended with another path or site, and had values up to fourfold, or 1.5 eV, apart. RPBE has no dispersion term, so can put a state that dispersion binds, as it does a large adsorbed molecule, far too high. The methods' agreement is therefore also counted without it."}], "members": [{"member": "F* + H* → HF(g), at facing atoms of two dimer rows (Ge–F and Ge–H)", "note": "Its own record lists a doubt.", "r²SCAN+rVV10": 2.1, "HSE06-D3(BJ)": 2.0, "rev-vdW-DF2": 2.02, "RPBE": 1.76}, {"member": "I* + H* → HI(g), at facing atoms of two dimer rows (Ge–I and Ge–H)", "r²SCAN+rVV10": 2.75, "HSE06-D3(BJ)": 2.89, "rev-vdW-DF2": 2.7, "RPBE": 2.22}], "agreement": {"margin": 0.03, "all methods but RPBE": {"on_each_member's_sign": {"agree": 2, "disagree": 0}, "on_each_pair's_order": {"agree": 1, "disagree": 0}}, "all methods": {"on_each_member's_sign": {"agree": 2, "disagree": 0}, "on_each_pair's_order": {"agree": 1, "disagree": 0}}, "HSE06-D3(BJ) against r²SCAN+rVV10": {"on_each_member's_sign": {"agree": 2, "disagree": 0}, "on_each_pair's_order": {"agree": 1, "disagree": 0}, "mean_difference": 0.02, "mean_absolute_difference_as_percent_of_the_mean_size": 4.9, "mean_absolute_difference_in_changes_between_members_as_percent_of_their_mean_size": 36.9}, "rev-vdW-DF2 against r²SCAN+rVV10": {"on_each_member's_sign": {"agree": 2, "disagree": 0}, "on_each_pair's_order": {"agree": 1, "disagree": 0}, "mean_difference": -0.065, "mean_absolute_difference_as_percent_of_the_mean_size": 2.7, "mean_absolute_difference_in_changes_between_members_as_percent_of_their_mean_size": 4.6}, "RPBE against r²SCAN+rVV10": {"on_each_member's_sign": {"agree": 2, "disagree": 0}, "on_each_pair's_order": {"agree": 1, "disagree": 0}, "mean_difference": -0.435, "mean_absolute_difference_as_percent_of_the_mean_size": 17.9, "mean_absolute_difference_in_changes_between_members_as_percent_of_their_mean_size": 29.2}}}]}